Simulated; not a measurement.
{"formula": "V3Ni2Rh3", "space_group": "Immm", "property": "magnetic moments under pressure", "method": {"name": "r²SCAN, from cells of slightly less and more volume with the shape and atoms relaxed, at 0 K", "program": "dft", "known_error": "In our tests of r²SCAN on three strongly magnetic metals, the net moment's fall with pressure was within 12% of the measured one in two of them, but three times too small in YFe₂, and in 29 crystals whose d ln m/d ln V was 1 or more, another meta-GGA found no magnetic order in half, and typically differed by a factor of two in the rest."}, "notes": ["The remaining notes are on the crystal's structure and ground state.", "r²SCAN can give a metal moments that are too large, or that the real one lacks, and can choose the wrong order."], "structure": {"cell": {"a": 3.555, "b": 3.739, "c": 15.322}, "sites": [["V", "2a", 0, 0, 0], ["V", "4j", 0.5, 0, 0.3645], ["Ni", "4i", 0, 0, 0.2516], ["Rh", "2c", 0.5, 0.5, 0], ["Rh", "4j", 0.5, 0, 0.1277]], "relaxed_in": "r²SCAN", "starting_structure": "a calculated one from the Alexandria database"}, "values": {"log_moment_slope_with_log_volume": 4.55, "hydrostatic_bulk_modulus_GPa": 231}, "ground_state": {"method": "r²SCAN", "program": "dft", "energy_above_hull_meV_per_atom": 50, "magnetic_order": "antiferromagnetic"}, "notes_on_the_results": {"notes": ["With 2% less and more volume (steps of 0.02 in ln V), and the shape and atoms relaxed, in the same magnetic order, the pressure changes by +4.84 and −4.39 GPa, which is a bulk modulus of 231 GPa. Each 1% of volume changes a by 0.26%, b by 0.39% and c by 0.34%.", "The integral of the spin density's size, which is 0.40 μB per atom, changes by −9.27% when squeezed and by +8.94% when stretched, so d ln m/d ln V is 4.55."]}, "run_times": {"this_property": ["r²SCAN relaxation in a fixed cell, 6 runs (16 atoms, 462 k-points, spin-polarised): from 33 s (1 step) to 98 s (3 steps) on 16 vCPUs, summing to 7.1 min."]}}